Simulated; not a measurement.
{"series": "A molecule breaks one of a surface atom's bonds (the etchant: F₂; the proton's relay: none; the surface: Si(100)-(2×1), with one F on each dimer atom; the site: 1; the bond: to *Si (a back bond); the atom's end groups: F₂; the atom's bonds to the solid: 2; the earlier steps: 1 × F₂)", "what_changes": "the reacting element", "about": "These values are gathered from the members' own records, and the series may have further members that aren't given here. A pair of members is compared in the methods that have both. The methods disagree on it if two put it in opposite orders, each by more than any stated margin, and it's otherwise too close to tell if one is within that margin. Signs are counted likewise. A percentage is null where the mean size is within the margin. Agreement between methods doesn't show that they're right.", "quantities": [{"quantity": "the reaction energy, in eV", "methods_and_checks": ["Plane-wave PAW DFT on slabs in VASP 6.6.1, with no zero-point terms. A learned potential proposed the structures, r²SCAN+rVV10 converged them, and any other method is a single point on those. Where 17 saddles from the same search were set against experiments, mostly for small molecules on silicon and metals, r²SCAN+rVV10's energy from the gas was off by 0.38 eV on average (70% of their mean size), and too low in 16. Against seven measured activation energies of eliminations from silanes, halodisilanes and germanes in the gas, r²SCAN+rVV10 with zero-point terms was off by 0.18 eV on average (8%), and missed our mark on the changes between like reactions (0.28 eV off, or about 100% of their mean size). On those molecules ωB97M-V (7%) and CCSD(T) (5%) met our marks. The highest step of one atom's removal didn't predict the measured activation energies of eight whole etches of Si and SiO₂, and missed our mark. Three of those, all by halogens or their atoms, had a stage for which no path to a stable product was found, and the other five were off by 0.8 eV on average (about 80%). These checks, and any counts of repeated searches, are from calculations in our DFT code, another code. The quickest 26 of 28 steps that were searched afresh in both codes had the same sort of outcome, though in one a search found only a part of the path. Their r²SCAN+rVV10 barriers and other energies differed by a mean 0.018 eV (under 2%), and by at most 0.05 eV but for two reaction energies (0.13 and 0.28 eV), whose searches probably found different products. The other 2 weren't compared. RPBE has no dispersion term, so can put a state that dispersion binds, as it does a large adsorbed molecule, far too high. The methods' agreement is therefore also counted without it."], "members": [{"member": "C", "note": "Its own record lists a doubt. A search for the etchant's first reaction there has a record of its own. It's to the lowest product found. The first search's product gives -6.04 eV in r²SCAN+rVV10.", "r²SCAN+rVV10": -6.54, "HSE06-D3(BJ)": -6.34, "rev-vdW-DF2": -6.06, "RPBE": -5.41}, {"member": "Sn", "note": "Its own record lists a doubt. A search for the etchant's first reaction there has a record of its own.", "r²SCAN+rVV10": -6.56, "HSE06-D3(BJ)": -6.15, "rev-vdW-DF2": -6.17, "RPBE": -5.44}], "agreement": {"margin": 0.03, "all methods but RPBE": {"on_each_member's_sign": {"agree": 2, "disagree": 0}, "on_each_pair's_order": {"agree": 0, "disagree": 1}}, "all methods": {"on_each_member's_sign": {"agree": 2, "disagree": 0}, "on_each_pair's_order": {"agree": 0, "disagree": 1}}, "HSE06-D3(BJ) against r²SCAN+rVV10": {"on_each_member's_sign": {"agree": 2, "disagree": 0}, "on_each_pair's_order": {"agree": 0, "disagree": 0, "too_close_to_tell": 1}, "mean_difference": 0.305, "mean_absolute_difference_as_percent_of_the_mean_size": 4.7, "mean_absolute_difference_in_changes_between_members_as_percent_of_their_mean_size": null}, "rev-vdW-DF2 against r²SCAN+rVV10": {"on_each_member's_sign": {"agree": 2, "disagree": 0}, "on_each_pair's_order": {"agree": 0, "disagree": 0, "too_close_to_tell": 1}, "mean_difference": 0.435, "mean_absolute_difference_as_percent_of_the_mean_size": 6.6, "mean_absolute_difference_in_changes_between_members_as_percent_of_their_mean_size": null}, "RPBE against r²SCAN+rVV10": {"on_each_member's_sign": {"agree": 2, "disagree": 0}, "on_each_pair's_order": {"agree": 0, "disagree": 0, "too_close_to_tell": 1}, "mean_difference": 1.12, "mean_absolute_difference_as_percent_of_the_mean_size": 17.2, "mean_absolute_difference_in_changes_between_members_as_percent_of_their_mean_size": null}}}]}